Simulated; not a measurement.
{"formula": "Hg4BeSe5", "space_group": "I-4", "property": "point defect", "of": {"defect": "F on Se's site", "site": ["Se", "8g", 0.0843, 0.8201, 0.789]}, "method": {"name": "HSE06 supercell at one k-point, with the atoms held where r²SCAN+rVV10 left them after a search in PBEsol, and corrected for its size", "program": "VASP 6.6.1, with our DFT code for the band gap and the permittivities, and pydefect 0.10.1 for the correction"}, "notes": ["Charges from +1 to −3 were calculated, in a supercell of 50 atoms whose images lie 11.1 Å apart. There, at one mean-value k-point, away from Γ, VASP relaxed 22 defect structures with PBEsol, and then, with r²SCAN+rVV10, the best at each charge that the defect held. A relaxation stops, often at its first step in the second functional, once it is predicted to gain under 4 meV more in the first or 8 meV in the second, and that gain is counted. One that runs out of steps may have up to 50 meV left. The size correction (after Kumagai and Oba) uses a static permittivity of 18.8 to 20.0 by axis, from our DFT code's perturbation theory with r²SCAN. That functional gives this crystal a direct gap of only 0.16 eV, so the permittivity is a rough one, from a coarse k-mesh that avoids the points of high symmetry. Of two sites it is on the one that is lowest at a charge of +1, by 1.22 eV in PBEsol. Its other charges were started only there, and on another site its levels may differ.", "A shallow level's depth isn't the hybrid's own, since the model takes its mass and permittivity from the study in r²SCAN.", "The remaining notes are on the crystal's structure and ground state.", "With spin–orbit coupling a gap in r²SCAN+rVV10 is usually too narrow, so it needn't be nearer the real one than the gap without."], "caution": "Some of these results are doubtful; see the notes after them.", "values": {"host_band_gap_eV": 0.62, "stable_charges": [1, 0], "transition_levels": [{"charges": "+1/0", "above_valence_band_eV": 0.62, "below_conduction_band_eV": 0.0, "kind": "shallow donor"}]}, "structure": {"cell": {"a": 9.336, "c": 5.957}, "sites": [["Hg", "8g", 0.1011, 0.2874, 0.4983], ["Be", "2a", 0, 0, 0], ["Se", "2c", 0, 0.5, 0.25], ["Se", "8g", 0.0843, 0.8201, 0.789]], "relaxed_in": "r²SCAN+rVV10", "starting_structure": "a calculated one, made by putting other elements into a structure from the Materials Project or the Crystallography Open Database and relaxing it with the learned potential PET-OMat"}, "ground_state": {"method": "r²SCAN+rVV10", "program": "our DFT code", "energy_above_hull_meV_per_atom": 35, "magnetic_order": "none"}, "notes_on_the_results": {"notes": ["VASP then ran HSE06 on three of the defect's structures and on the perfect cell, with the atoms held. Those are the states that were stable in r²SCAN or might become so, and the hybrid hasn't tested any other charge. The valence-band top is the perfect cell's highest level, moved by r²SCAN's step from its k-point to the true top, and the gap of 0.6 eV is HSE06's by our DFT code. Spin–orbit coupling is left out, and may narrow that gap by up to a few tenths of an eV.", "As the Fermi level rises through the gap, the defect's charge goes from +1 to 0. (+1/0) is shallow: no deeper state of its electron was found, and a hydrogen-like model with a calculated band mass of 0.061 free-electron masses binds it by under 0.01 eV. No negative state was found to be stable in the gap.", "Counting from the valence-band top, the study from r²SCAN+rVV10's energies, in the same gap, has (+1/0) shallow, under 0.01 eV from the conduction-band bottom by a hydrogen-like model.", "At a charge of +1, it has 1 Be at 1.44 Å, where Se had 1 Be at 2.24 Å and 3 Hg at 2.65 to 2.69 Å (of which 3 Hg are now 3.35 to 3.59 Å away), and lies 0.6 Å off the site.", "In HSE06 some of the charge is in a band at a charge of 0, so that state is left out.", "These further numbers aren't settled. A state at a charge of 0 isn't counted, since some of the charge is in a band. If it is counted, then by HSE06's own states, at +1, 0 and −1, (+1/0) lies 1.05 eV inside the conduction band. The energy of so spread an electron depends on the cell. At its one k-point, the perfect crystal's lowest empty level lies 1.27 eV above the conduction-band bottom, and the electron gains up to 0.10 eV by exchange with itself.", "With so narrow a gap in r²SCAN the bands are far from parabolic, so the band mass is rough, and so is a shallow level's depth. Only the nearest neighbours are listed, so longer bonds may be left out.", "The remaining notes are on the crystal's structure and ground state.", "In r²SCAN+rVV10, a gap as narrow as this crystal's is often half the real one, or less."], "on_the_method": {"known_error": "Twenty donors' levels were 0.13 eV from measured ones on average, but the eight deeper than 0.1 eV were 0.3 off and the worst 1.2."}}, "run_times": {"this_property": ["Our DFT code, r²SCAN single point, 2 runs (10 atoms): 8 s (32 k-points) and 15 s (160 k-points) on 4 vCPUs (AMD EPYC).", "Our DFT code, r²SCAN single point with band energies (10 atoms, 96 k-points, bands at 91 k-points): 10 s on 16 vCPUs (AMD EPYC).", "Our DFT code, r²SCAN single point with band energies, 2 runs (10 atoms, 96 k-points, bands at 3 k-points): 10 s each on 4 vCPUs (AMD EPYC).", "Our DFT code, HSE06 single point (10 atoms, 81 k-points): 86 s on 16 vCPUs (Intel Xeon).", "Our DFT code, HSE06 single point with band energies (10 atoms, 81 k-points, bands at 3 k-points): 81 s on 16 vCPUs (AMD EPYC).", "Our DFT code, r²SCAN single point with band energies (10 atoms, 81 k-points, bands at 4 k-points): 15 s on 4 vCPUs (Intel Xeon 6975P-C).", "Our DFT code, r²SCAN DFPT permittivity and Born charges with their ground state (10 atoms, 45 k-points): 12 min on 4 vCPUs (Intel Xeon 6975P-C).", "Our DFT code, r²SCAN DFPT Γ-point phonons with their ground state (10 atoms, 45 k-points): 93 min on 4 vCPUs (AMD EPYC).", "pydefect, finite-size charge corrections, 26 runs: 2 to 3 s each on 4 vCPUs, summing to 56 s.", "Its runs, timed or not, include those on the perfect crystal, and the semilocal search for the defect's structures."]}}